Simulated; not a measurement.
{"formula": "CoGa2Al", "space_group": "Cmcm", "property": "magnetic ground state among collinear orders", "method": {"name": "r²SCAN", "program": "dft", "known_error": "On metals of V to Ni other than oxides and halides in our tests, it told rightly whether a magnet has a net moment or is an antiferromagnet in 82 of 96, made strong magnets' net moments 14% too large on average, and gave moments to 13 of 22 that have no magnetic order. Its competing phases and elements may have used one too. Put on one zero, their energies agreed within 0.13 meV per atom in nine of ten, but about one magnetic run in fifty ended in another state."}, "notes": ["The moments are spins alone, and a site's is that within a sphere whose radius is about 0.4 of its atom's shortest bond.", "r²SCAN puts the magnetic metals Cr, Fe and Co too low in energy beside many of their compounds, so one that has been made can seem unstable, most of all where that element is among its competing phases.", "r²SCAN can give a metal moments that are too large, or that the real one lacks, and can choose the wrong order."], "caution": "Some of these results are doubtful; see the notes after them.", "structure": {"cell": {"a": 3.064, "b": 9.016, "c": 8.043}, "sites": [["Co", "4c", 0, 0.235, 0.25], ["Ga", "8f", 0, 0.3619, 0.5395], ["Al", "4c", 0, 0.9522, 0.25]], "relaxed_in": "r²SCAN", "starting_structure": "a calculated one from the Alexandria database"}, "values": {"magnetic_order": "antiferromagnetic", "kind_of_order_is_decided_in_this_method": true, "net_moment_μB_per_formula_unit": 0.0, "site_moments_μB": {"Co": [0.65, -0.65]}, "list_of_orders": [{"order": "the ground state's order (spins opposed in all of the Co–Co pairs at 4.31 Å and none at 4.76 Å)", "energy_meV_per_magnetic_atom": -10.4}, {"order": "spins opposed in none of the Co–Co pairs at 4.31 Å and all at 4.76 Å", "energy_meV_per_magnetic_atom": -7.3}, {"order": "spins opposed in half of the Co–Co pairs at 4.31 Å and all at 4.76 Å", "energy_meV_per_magnetic_atom": -6.9}, {"order": "spins opposed in half of the Co–Co pairs at 4.31 Å and none at 4.76 Å", "energy_meV_per_magnetic_atom": -3.8}, {"order": "parallel spins", "energy_meV_per_magnetic_atom": 0}]}, "ground_state": {"method": "r²SCAN", "program": "dft", "energy_above_hull_meV_per_atom": 87}, "notes_on_the_results": {"notes": ["By their coarse meshes of k-points, the list's energies can be several meV off.", "Spins are parallel out to 3.06 Å, and opposed in all of the Co–Co pairs at 4.31 Å and in none at 4.76 Å. The spins form alternating (001) layers, 4.0 Å apart.", "This is the lowest state found from 12 collinear starts. The list's distances and energies, per Co, are from rougher runs with fewer k-points, on the structure relaxed from parallel spins. With the two compared states relaxed and with the full k-points, this state lies 9.3 meV per Co below parallel spins. The list leaves out further states, from +2.2 up."]}}